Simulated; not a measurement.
{"formula": "Rh2HfSn", "space_group": "I4/mmm", "property": "orbital make-up of the electronic states", "method": {"name": "r²SCAN, with Löwdin's projections of the states", "program": "our DFT code", "known_error": "In our tests on 61 crystals, our DFT code and VASP agreed within 0.05 eV on a centre and 1 point on a share nine times in ten, but another choice of orbitals often changes a share by 10 to 60% of itself, and typically moves a centre by 0.1 eV, or by 0.3 for an early metal's d and 0.7 for a metal's p."}, "notes": ["Our DFT code projects the states on free atoms' orbitals, made orthogonal by Löwdin's method, and our own script averages over energy, so counts and shares are approximate.", "A shell's centre is the mean energy of the middle 80% of its filled states, over all its element's atoms, and its marks are the means around their 10% and 90% points. Its count includes its share of the bonds, so a formally empty shell has one too.", "Energies are from the Fermi level, and states are counted down to −12 eV, or −17 for Hf 5d, Sn 5s and Sn 5p. A shell may have gaps between its marks, so its centre is a mean and needn't be a level. Weight in a distant band can pull a mark far out, and the centre too.", "Densities of states are of both spins, and are converged to about 5%, except beside narrow peaks and in dips. Those at the Fermi level are averaged over about 0.1 eV, so beside a steep edge they take in its tail.", "The rest of the states lies in shells that aren't named, such as most elements' outer s, or in no orbital, as between the atoms. Most metals' empty p shells aren't projected on, so their neighbours' counts and shares take in part of that weight.", "These states are calculated without spin–orbit coupling, which would split Hf 5d and Sn 5p."], "values": {"filled_shells": {"Rh 4d": {"electrons_per_atom": 8.4, "centre_eV": -3.16, "lower_mark_eV": -5.0, "upper_mark_eV": -1.7}, "Hf 5d": {"electrons_per_atom": 2.9, "centre_eV": -3.41, "lower_mark_eV": -6.7, "upper_mark_eV": -1.0}, "Sn 5s": {"electrons_per_atom": 1.2, "centre_eV": -9.04, "lower_mark_eV": -10.1, "upper_mark_eV": -4.0}, "Sn 5p": {"electrons_per_atom": 2.8, "centre_eV": -4.32, "lower_mark_eV": -6.3, "upper_mark_eV": -1.2}}, "states_at_the_fermi_level_per_eV_per_atom": 0.3, "mean_states_per_eV_per_atom_in_ranges_from_the_fermi_level": {"−1.5 to 0 eV": 0.33, "−0.3 to 0 eV": 0.32, "0 to 0.3 eV": 0.59, "0 to 1.5 eV": 0.5}, "shares_at_the_fermi_level_percent": {"Rh 4d": 58, "Hf 5d": 19, "Sn 5p": 17, "the rest": 6}, "states_at_the_fermi_level_per_eV_per_atom_of_its_element": {"Rh 4d": 0.34, "Hf 5d": 0.22, "Sn 5s": 0.005, "Sn 5p": 0.2}}, "structure": {"cell": {"a": 4.247, "c": 7.399}, "sites": [["Rh", "4d", 0, 0.5, 0.25], ["Hf", "2a", 0, 0, 0], ["Sn", "2b", 0, 0, 0.5]], "relaxed_in": "r²SCAN", "starting_structure": "a calculated one from the Open Quantum Materials Database"}, "ground_state": {"method": "r²SCAN", "program": "our DFT code", "energy_above_hull_meV_per_atom": 3, "magnetic_order": "none"}, "notes_on_the_results": {"notes": ["Within 1.5 eV of the Fermi level the density of states, per eV and atom and averaged over about 0.1 eV, is highest (1.20) at +0.35 eV. It stays above half of that from +0.18 to +0.53 eV. Within 1.5 eV of the Fermi level it is lowest (0.25) at +0.70 eV."]}, "run_times": {"this_property": ["Our DFT code, r²SCAN single point with density of states (4 atoms, 10×10×10 k-mesh, 18×18×18 k-mesh for the density of states): 29 s on 4 vCPUs (AMD EPYC)."]}}